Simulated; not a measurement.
{"property": "formation energy and charge levels of a defect in a 2D semiconductor or insulator", "host": "monolayer WSe₂ (2H)", "formula": "WSe2", "defect": "Re on a site of W beside O on a site of Se", "symbol": "Re_W–O_Se", "series": ["Atoms on a site of W, beside O on a site of Se, in monolayer WSe₂, with what is put in changing", "Monolayers with Re on the site of a cation beside O on the site of an anion, with the host changing"], "method": "Plane-wave PAW DFT in our DFT code, on a free-standing monolayer that repeats only in its plane, with no symmetry and no vibrations. r²SCAN+rVV10 made 58 rough relaxations in a cell of 48 sites at one k-point, from different sites, remade bonds, random moves and net spins, and from the lowest neutral shapes among 120 relaxations in the learned potential PET-MAD and in another. r²SCAN+rVV10 relaxed the lowest few at each charge in the main cell of 108 sites at Γ, and HSE06, which has no dispersion here, relaxed the lowest few of those, and each charge's shape at the next. r²SCAN+rVV10 also tried HSE06's lowest. rev-vdW-DF2 relaxed only r²SCAN+rVV10's lowest, or failing that HSE06's. Each of these three functionals has its own lattice, which is held. Forces were brought under 0.025 eV/Å. The charges from −2 to +2 were tried. The screened hybrid is a single point on HSE06's structure. It is r²SCAN with a share of exact exchange that follows the sheet's calculated screening, from 6% at short range to 100% at long range. Spin–orbit coupling is only in the values that name it, which are single points with any moment along the normal. Each listed charge's lowest state in the main cell was tested by our DFT code's search for lower electronic states. A charged cell is corrected to a lone defect by our own form of the dielectric-slab correction (after Komsa and others, Phys. Rev. X 4, 031044), with r²SCAN+rVV10's static polarisabilities and the far atoms' potentials.", "lab_check_and_known_error": "This kind missed its lab check for levels, sites and ionisation energies, and passed it for the type of doping. The levels were measured by tunnelling in Mo and W dichalcogenides on substrates, while these sheets are free, and are themselves uncertain by 0.1 to 0.35 eV. With spin–orbit shifts added, HSE06's one-electron levels missed 21 measured depths by 0.30 eV on average (14% of the gap, against a mark of 10%), mostly by being shallower, and ordered 87% of clearly different pairs rightly. Its charge transition levels missed 12 by 0.29 eV (15%), the screened hybrid's by 0.27 (14%), and both ordered only 55% rightly. HSE06 had the measured type of doping in 24 of 26 cases, and the site, shape or spin in 10 of 14, some of them measured on thicker crystals, and two hosts' ionisation energies missed by 3% on average. Before doubtful measurements were set aside those were 25 of 29, 10 of 15 and, for three hosts, 6%. No formation energy was checked against a measurement. In r²SCAN+rVV10, and mostly in Mo and W dichalcogenides, a cell about twice as large moved formation energies and levels by 0.02 eV on average (under 1% of the mean energy or gap), though a shallow carrier's can move by 0.2. In that functional VASP repeated 49 formation energies to 0.02 eV on average (0.7% of their mean size), and 99 levels to under 0.01 eV (0.3% of the gap). In 59 cases from across this kind, a search with three times the starts found an HSE06 state that was over 0.1 eV lower (4% of a typical gap) at 10 of 195 charges, by up to 0.85 eV, though at none in a Mo or W dichalcogenide.", "definitions": "A defect counts as named while its guests stay near their sites and no other atom leaves its own by most of a bond. Other defects of the same atoms, such as swaps, weren't searched in full. Charge transition levels are thermodynamic, between the lowest shapes and spins found at each charge, and include the weakly screened energy of charging a sheet in vacuum. Of the band gaps, only the screened hybrid's and G₀W₀'s have that energy too, so a level just beyond another method's edge (a negative depth) can be inside a free sheet's gap. The screened hybrid's depths can be a few tenths of an eV too large, as its gap is mostly wider than G₀W₀'s and lacks spin–orbit coupling. A substrate or a dielectric would narrow the gap, and make donors and acceptors shallower. A carrier spreads over the cell if its mean weight on the outer half of the atoms is over 60% of that on all. A charge that is only such a carrier isn't counted, and a method that doesn't hold a charge has no value for its levels. A defect that is positive at mid-gap acts as a donor, and one that is negative as an acceptor, while a neutral one may still be a deep trap. There two charges are given where a level lies within 0.1 eV, and a neutral defect's spread carrier counts as given up. The screening length is 2π times the in-plane polarisability. One-electron levels are Kohn–Sham eigenvalues above that method's valence band, aligned by the far atoms with no charge correction. They're among the ten bands on either side of the last filled one, less those that spread over the cell. Without spin or spin–orbit coupling each holds two electrons. HSE06's solid reservoirs have r²SCAN+rVV10's cells, which are scaled to its own minimum unless they hold layers, chains or molecules. In a limit that is rich in one of the host's elements, the monolayer sets the other's, and no further compound is considered. A method in which the monolayer is unstable against its elements has no such limits. Heights count from the bent sheet, and nearest atoms are in Å from the defect's middle, with z along the normal. Moments are Hirshfeld's. A small v is a vacancy.", "notes": ["HSE06 suits metals poorly, so its formation energies that rest on metallic Re are less sure, though the levels don't rest on that. In HSE06, r²SCAN+rVV10 and rev-vdW-DF2 that metal has a cohesion of about 6.8, 8.0 and 8.1 eV an atom.", "At the charge +2, r²SCAN+rVV10 didn't hold a further hole at the defect.", "In r²SCAN+rVV10 the level to the charge -2 lies well inside the conduction band, and isn't listed.", "In HSE06 the charge -1 is stable over less than 0.15 eV, which is within the method's error."], "host_values": {"lattice_constants_Å": {"HSE06": [3.287], "r²SCAN+rVV10": [3.299], "rev-vdW-DF2": [3.304]}, "bonds_in_HSE06_Å": {"W–Se": [2.52]}, "band_gap_eV": {"HSE06": 2.08, "screened hybrid": 2.58, "r²SCAN+rVV10": 1.7, "rev-vdW-DF2": 1.6, "r²SCAN+rVV10 with spin–orbit coupling": 1.41, "G₀W₀ from r²SCAN, on HSE06's structure": 2.35}, "valence_band_from_the_vacuum_eV": {"HSE06": -5.47, "screened hybrid": -5.77, "r²SCAN+rVV10": -5.34, "rev-vdW-DF2": -5.31, "r²SCAN+rVV10 with spin–orbit coupling": -5.09}, "static_screening_length_in_r²SCAN+rVV10_Å": 44.1, "formation_energy_eV_per_formula_unit": {"HSE06": -1.94, "r²SCAN+rVV10": -1.62, "rev-vdW-DF2": -1.48}}, "formation_energy_when_neutral_eV": {"from hcp Re, O₂ gas, bcc W and solid Se (P3_121)": {"HSE06": 0.27, "r²SCAN+rVV10": -0.06, "rev-vdW-DF2": -0.11}, "on the two limits": "They are lower bounds, since a guest's own compounds with the host's elements may form first, which can raise them by several eV.", "W-rich, with Re from hcp Re and O from O₂ gas": {"HSE06": -0.7, "r²SCAN+rVV10": -0.88, "rev-vdW-DF2": -0.85}, "Se-rich, with Re from hcp Re and O from O₂ gas": {"HSE06": -1.68, "r²SCAN+rVV10": -1.69, "rev-vdW-DF2": -1.59}}, "energy_to_part_it_into_its_two_neutral_defects_eV": {"HSE06": -0.13, "r²SCAN+rVV10": -0.14, "rev-vdW-DF2": -0.16}, "charge_with_the_Fermi_level_at_mid_gap": {"HSE06": "+1 or 0", "screened hybrid": "+1 or 0", "r²SCAN+rVV10": "+1 or 0", "rev-vdW-DF2": "+1 or 0"}, "charges_stable_within_the_gap": {"HSE06": [1, 0, -1], "screened hybrid": [1, 0, -1]}, "charge_transition_levels": [{"transition": "(+1/0)", "from_the_vacuum_eV": {"HSE06": -4.42, "screened hybrid": -4.42, "r²SCAN+rVV10": -4.44, "rev-vdW-DF2": -4.43, "r²SCAN+rVV10 with spin–orbit coupling": -4.45}, "above_the_valence_band_eV": {"HSE06": 1.06, "screened hybrid": 1.34, "r²SCAN+rVV10": 0.9, "rev-vdW-DF2": 0.88, "r²SCAN+rVV10 with spin–orbit coupling": 0.64}, "below_the_conduction_band_eV": {"HSE06": 1.02, "screened hybrid": 1.23, "r²SCAN+rVV10": 0.8, "rev-vdW-DF2": 0.72, "r²SCAN+rVV10 with spin–orbit coupling": 0.78}}, {"transition": "(0/-1)", "from_the_vacuum_eV": {"HSE06": -3.5, "screened hybrid": -3.5, "r²SCAN+rVV10": -3.56, "rev-vdW-DF2": -3.68, "r²SCAN+rVV10 with spin–orbit coupling": -3.58}, "above_the_valence_band_eV": {"HSE06": 1.98, "screened hybrid": 2.27, "r²SCAN+rVV10": 1.78, "rev-vdW-DF2": 1.64, "r²SCAN+rVV10 with spin–orbit coupling": 1.5}, "below_the_conduction_band_eV": {"HSE06": 0.1, "screened hybrid": 0.31, "r²SCAN+rVV10": -0.08, "rev-vdW-DF2": -0.04, "r²SCAN+rVV10 with spin–orbit coupling": -0.09}}], "agreement_of_the_methods": "HSE06, r²SCAN+rVV10 and rev-vdW-DF2 disagree on the sign of the formation energy from the elements, and span 0.38 eV, or 141% of the largest. HSE06, screened hybrid, r²SCAN+rVV10 and rev-vdW-DF2 agree on its charge at mid-gap, though a level lies close to there. From the vacuum, the 4 functionals' (+1/0) levels span 0.02 eV, or 1% of HSE06's gap. From the vacuum, the 4 functionals' (0/-1) levels span 0.18 eV, or 9% of HSE06's gap.", "states": [{"charge": 1, "method": "HSE06", "net_spin_μB": 0, "structure": "One Re lies 0.07 Å along the normal and 0.11 Å sideways from a site of W, with 1 O at 2.07 Å, 5 Se at 2.50 (×3) and 2.52 (×2) Å and 6 W at 3.08 (×2), 3.27 (×2) and 3.36 (×2) Å. One O lies 0.68 Å inwards from a site of Se, with 2 W at 2.05 Å and 1 Re at 2.07 Å. The two sites are 2.52 Å apart. The Re and the O are 2.06 Å apart.", "Bader_charges_e": ["Re +0.86", "O -1.12"], "one_electron_levels_in_the_gap_eV": {"HSE06": ["1.76: empty, 59% on W, 21% on Se, 19% on Re", "2.02: empty, 37% on Se, 34% on W, 26% on Re", "2.07: empty, 41% on Se, 39% on W, 18% on Re"], "r²SCAN+rVV10 with spin–orbit coupling": ["1.10 (×2): empty", "1.23 (×2): empty"]}, "charge_correction_eV": 0.73, "nearest_atoms": ["Re 0.00 -0.89 -0.13", "O 0.00 0.89 0.91", "W -1.54 1.78 -0.12", "W 1.54 1.78 -0.12", "Se -1.57 -1.86 1.57", "Se 1.57 -1.86 1.58", "Se 1.62 -1.95 -1.71", "Se -1.62 -1.95 -1.71", "Se 0.00 0.88 -1.91", "Se 1.60 3.65 1.59", "Se -1.60 3.65 1.59", "Se 3.19 0.90 1.60", "Se -3.19 0.90 1.60", "W 1.63 -3.82 -0.03", "W -1.63 -3.83 -0.03", "W 3.26 -1.00 -0.06", "W -3.26 -1.00 -0.06", "W 0.00 4.66 -0.06"]}, {"charge": 0, "method": "HSE06", "net_spin_μB": 1, "structure": "One Re lies 0.08 Å along the normal and 0.27 Å sideways from a site of W, with 1 O at 2.06 Å, 5 Se at 2.47, 2.51 (×2) and 2.54 (×2) Å and 6 W at 2.99 (×2), 3.26 (×2) and 3.57 (×2) Å. One O lies 0.64 Å inwards and 0.12 Å sideways from a site of Se, with 2 W at 2.04 Å and 1 Re at 2.06 Å. The two sites are 2.52 Å apart. The Re and the O are 2.05 Å apart.", "largest_moments_μB": ["Re 0.57", "W 0.16", "W 0.16"], "Bader_charges_e": ["Re +0.88", "O -1.12"], "one_electron_levels_in_the_gap_eV": {"HSE06": ["0.86: up, filled, 45% on W, 28% on Se, 25% on Re"], "r²SCAN+rVV10 with spin–orbit coupling": ["0.74: filled", "1.26: empty", "1.35: empty"]}, "nearest_atoms": ["Re 0.00 -0.87 -0.15", "O 0.00 0.87 0.94", "W -1.54 1.70 -0.13", "W 1.54 1.70 -0.13", "Se 1.52 -2.01 1.53", "Se -1.52 -2.01 1.53", "Se 0.00 0.84 -1.94", "Se -1.57 -2.11 -1.68", "Se 1.57 -2.11 -1.68", "Se 3.17 0.77 1.58", "Se -3.17 0.77 1.58", "Se -1.60 3.55 1.59", "Se 1.60 3.55 1.59", "W 3.25 -1.13 -0.07", "W -3.25 -1.13 -0.07", "W 1.62 -4.05 -0.02", "W -1.62 -4.05 -0.02", "W 0.00 4.56 -0.06"]}, {"charge": -1, "method": "HSE06", "net_spin_μB": 0, "structure": "One Re lies 0.10 Å along the normal and 0.39 Å sideways from a site of W, with 1 O at 2.06 Å, 5 Se at 2.44, 2.53 (×2) and 2.56 (×2) Å and 6 W at 2.92 (×2), 3.26 (×2) and 3.74 (×2) Å. One O lies 0.60 Å inwards and 0.20 Å sideways from a site of Se, with 2 W at 2.04 Å and 1 Re at 2.06 Å. The two sites are 2.52 Å apart. The Re and the O are 2.07 Å apart.", "Bader_charges_e": ["Re +0.81", "O -1.11"], "one_electron_levels_in_the_gap_eV": {"HSE06": ["1.15: filled, 40% on W, 31% on Re, 25% on Se"], "r²SCAN+rVV10 with spin–orbit coupling": ["0.96 (×2): filled"]}, "charge_correction_eV": 0.75, "nearest_atoms": ["Re 0.00 -0.86 -0.18", "O 0.00 0.86 0.98", "W -1.52 1.63 -0.14", "W 1.52 1.63 -0.14", "Se 1.48 -2.13 1.48", "Se -1.48 -2.13 1.48", "Se 0.00 0.80 -1.98", "Se 1.53 -2.23 -1.65", "Se -1.53 -2.23 -1.64", "Se -1.60 3.47 1.59", "Se 1.60 3.47 1.59", "Se 3.15 0.67 1.57", "Se -3.15 0.67 1.57", "W -3.23 -1.23 -0.07", "W 3.23 -1.23 -0.07", "W 1.62 -4.22 -0.02", "W -1.62 -4.22 -0.02", "W 0.00 4.48 -0.07"], "next_states_found": [{"higher_by_eV": {"HSE06": 0.19}, "net_spin_μB": 2, "structure": "One Re lies 0.08 Å along the normal and 0.30 Å sideways from a site of W, with 1 O at 2.07 Å, 5 Se at 2.48, 2.50, 2.52, 2.54 and 2.56 Å and 6 W at 2.95, 3.04, 3.17, 3.51 (×2) and 3.62 Å. One O lies 0.64 Å inwards and 0.14 Å sideways from a site of Se, with 2 W at 2.04 Å and 1 Re at 2.07 Å. The two sites are 2.52 Å apart. The Re and the O are 2.07 Å apart."}, {"higher_by_eV": {"HSE06": 0.19}, "net_spin_μB": 0, "structure": "One Re lies 0.07 Å along the normal and 0.32 Å sideways from a site of W, with 1 O at 2.12 Å, 5 Se at 2.44, 2.46 and 2.55 (×3) Å and 6 W at 2.96 (×2), 3.12, 3.42 (×2) and 3.68 Å. One O lies 0.74 Å inwards and 0.10 Å sideways from a site of Se, with 2 W at 2.04 and 2.08 Å and 1 Re at 2.12 Å. The two sites are 2.52 Å apart. The Re and the O are 2.13 Å apart."}]}], "run_times": ["r²SCAN+rVV10 single point in our DFT code (48 atoms): 18 s on 4 vCPUs (AMD EPYC).", "r²SCAN+rVV10 rough relaxations of the search, up to eight in turn, in our DFT code, 17 runs (48 atoms): 78 to 4,714 s each on 4 vCPUs (AMD EPYC, Intel Xeon).", "relaxations with a learned potential, and not DFT (48 atoms): 10 s on one shared H100.", "relaxations with the learned potential PET-MAD, and not DFT (48 atoms): 65 s on 16 vCPUs (Intel Xeon).", "r²SCAN+rVV10 single point in our DFT code, 5 runs (108 atoms): 47 to 85 s each on 16 vCPUs (AMD EPYC, Intel Xeon).", "r²SCAN+rVV10 relaxation in our DFT code, 11 runs (108 atoms): 82 to 668 s each on 16 vCPUs (AMD EPYC, AMD EPYC 9755, Intel Xeon).", "HSE06 single point in our DFT code (108 atoms): 17 s on one H200.", "HSE06 relaxation in our DFT code, 10 runs (108 atoms): 15 to 43 s each on one H100.", "HSE06 search for a lower electronic state in our DFT code, 3 runs (108 atoms): 68 to 93 s each on one H100.", "r²SCAN+rVV10 search for a lower electronic state in our DFT code, 3 runs (108 atoms): 496 to 1,832 s each on 16 vCPUs (AMD EPYC, Intel Xeon).", "screened hybrid single point in our DFT code (108 atoms): 36 s on one H200.", "screened hybrid single point with a search for a lower electronic state in our DFT code, 3 runs (108 atoms): 55 to 133 s each on one H100.", "rev-vdW-DF2 single point in our DFT code (108 atoms): 42 s on 16 vCPUs (AMD EPYC).", "rev-vdW-DF2 relaxation with a search for a lower electronic state in our DFT code, 3 runs (108 atoms): 169 to 675 s each on 16 vCPUs (Intel Xeon).", "r²SCAN+rVV10 spin–orbit single point in our DFT code (108 atoms): 15 s on one H200.", "r²SCAN+rVV10 spin–orbit single point with a search for a lower electronic state in our DFT code, 3 runs (108 atoms): 25 to 47 s each on one H100."]}